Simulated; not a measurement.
{"film": "amorphous In–Ga oxide (In:Ga = 2:1)", "defect": "one added H", "series": "Added H atoms in amorphous In–Ga oxide (In:Ga = 2:1), from site to site", "method": "Plane-wave PAW DFT in our DFT code, at the one k-point (¼, ¼, ¼) and at the film's own fixed lattice. r²SCAN found the structures, with the middle of a smooth cutoff at 330 eV in the searches and then at 540 eV. HSE06, DD-PBE0 and HISS are single points at those structures, at 510 eV. DD-PBE0 has 1/ε∞ = 0.259 of exact exchange, by the film's calculated ε∞, and HISS is a double range-separated hybrid. An even number of electrons was relaxed without spin, and then tested for a lower magnetic state in r²SCAN, but in the hybrids only at saddles with a narrow gap. \"HSE06, relaxed\" is no single point, but has each structure converged again in HSE06. At each charge DFT relaxed starting structures about the site, and for a full shell that stayed there a learned potential proposed more. The lowest form at the site was taken, which needn't be the lowest in the cell. Where hops were searched, it then settled, step by step, into any lower minimum that it reaches with its electrons kept, either over less than 0.2 eV or, if that minimum is no hop away, by a way no higher than its lowest hop. Values are for the settled form unless they say otherwise. H was searched throughout one sphere, of radius 3.5 Å about an O, so its forms lie at different places. At +1 it's a hydroxyl. At −1 it was searched as H⁻ on metal, and separately as a hydroxyl beside two electrons that metals trap within 4.2 Å of the H, and a level takes the lower of those in each method unless it says otherwise. That second search mostly began by drawing two metals together as the O between them made way. It had no learned potential, hops or settling, so how fast its form arises is unknown, and charge 0 wasn't started from it. A hop moves an O or H by over 1.5 Å to another site, or changes what an H is bonded to. It keeps any trapped electrons at every minimum and saddle on its way, and in r²SCAN has a barrier back of at least 0.15 eV. Its barrier is r²SCAN's highest saddle over the start, with no zero-point energy or correction for images. Where it has several, those within 0.1 eV of that one were tested too, and some lower ones, as where its prefactor is large. Its rate adds the waiting time over any of them that lengthens the wait by a quarter or more in some method. An untested one may still be the slowest. A rate is along that one way, and counts no time in any minimum but the start. A hop's end may fall further. A single hop may be undone, so these aren't the activation energies of diffusion. Climbing-image nudged elastic bands (NEBs) ran towards the likeliest neighbouring minima. A saddle was sought at each hump, and any that converged was relaxed down both sides, until saddles, or NEBs with no hump, joined the two ends, or a few rounds had run. The lowest hops found are given, with each sort of end in turn. Rates are from harmonic transition-state theory with quantum modes and no thermal expansion, times Skodje and Truhlar's tunnelling factor for a parabolic barrier. A prefactor is one saddle's rate divided by exp(−barrier/kT), so it includes the zero-point energy, which the barrier leaves out. Every method's rate has r²SCAN's prefactor, in which any other mode within 15 cm⁻¹ of zero counts as 15. The modes are the whole cell's, at the lower cutoff. Structures and charges are r²SCAN's. In, Ga and Zn count as bonded to O within 2.65, 2.35 and 2.5 Å, and to H within 2.45, 2.2 and 2.25. A bond to O is broken or made if it passes that by 0.15 Å on both sides. Coordinates are in Å from the O, the vacant site, the H or the middle of two H.", "film's_making": "The film is modelled by 8 cubic, periodic and stoichiometric cells of 180 atoms, with no surface and no hydrogen of their own. A learned potential cooled each from a melt, at 10 K/ps from 1,900 to 700 K, at no pressure. r²SCAN relaxed the cells to zero pressure, though a cube keeps a shear stress of about 1 GPa, and aged them: it put a vacancy (neutral, and +2) or a proton at each O, or a hydride beside each metal atom, relaxed, undid that and relaxed again, and kept any form that was over 0.04 eV lower with no O–O or metal–metal bond. A wider search can still find lower ones. A sputtered or ALD film isn't made so, and its structure may differ.", "known_errors": "At 34 sites r²SCAN's search was repeated with twice the effort and another seed. Of their 50 lowest barriers, 37 stayed within 0.05 eV. The rest moved by a median of 24%, and three several-fold, mostly as the defect began in another form. At the full cutoff and with opposite finite differences, 12 hops' r²SCAN prefactors moved by 0.08 of a decade (root mean square; 20%), but the harmonic approximation itself wasn't tested. Converged again in cells eight times as large, in r²SCAN at the lower cutoff, 61 barriers moved by 0.10 eV (root mean square; 12% of their mean), and most where the defect rearranges the film widely. Nine more had saddles whose filled level lay over r²SCAN's conduction edge or within 0.3 eV of it, and at least four of those ionised. Even with their electrons kept at the defect, the nine fell by 25% on average (17% in HSE06 at those structures), and two by over 75%. At the same structures, 31 r²SCAN barriers differed in VASP by 0.05 eV (root mean square; 6%). Against the RPA at the same structures, 36 barriers of defects with H were on average 12% lower in r²SCAN, and 7 to 8% in HSE06 and DD-PBE0, while HISS's scattered by 12%. For 24 of bare vacancies, the root mean square difference was 5% in HSE06 and DD-PBE0, 10% in r²SCAN and 14% in HISS. ", "lab_check": "We found no measurement of single hops in a film, or of H⁻'s, so only H⁺'s long-range diffusion was tested. For H⁺ in crystalline In₂O₃, HSE06's diffusivity at 450 °C was 6 times the measured one, within our bar of 30 times, but its activation energy was 44% (0.21 eV) too high, which misses our bar of 25%. In amorphous InGaZnO₄, HSE06's diffusivity (a geometric mean of eight cells) was off from four measured ones by a factor of 12 (from the logarithms' root mean square), within the bar of 30, being about 12 times too low at 100 °C and 19 times too high at 400. Its activation energy was 54% (0.44 eV) over the slope through those four, which misses the bar of 25%, and the other methods' were 46 to 68% over. The search was widened after the first comparison, in which HSE06 had a factor of 14 and 61%. The four are from one study, by way of a later paper's figure, of films rich in H whose ratio we took to be 1:1:1, and don't lie on one line: deuterium's slope up to 200 °C is 0.89 eV, and H's from 300 °C is 1.29. In crystalline ZnO, where we set no bar as measured slopes disagree, HSE06's diffusivity at 300 °C was about 85 times two measured ones, which traps may lower. Models of films' anneals and transistors' drift that were built on like calculations have missed their tests against measurements.", "cell": {"atoms": "In48 Ga24 O108", "side_Å": 13.25, "film's_density_g/cm³": 6.44}, "site": "cell 1, site 177, an O that was chosen at random, apart from its cell's others", "charges": [{"charge": "+1", "start": {"hydrogen_is": "a hydroxyl", "hydrogen": [{"nearest_O_Å": 1.005, "next_O_Å": 1.66, "between_those_O_Å": 2.64, "nearest_O's_metals": "Ga at 1.98 Å (5 O), Ga at 2.10 Å (5 O), In at 2.14 Å (6 O)", "Bader_charge_e": 0.64}]}, "search": "15 relaxations at neighbouring places, 42 NEBs and 47 saddles", "hops": [{"hop": "the proton moves to another O", "saddles_on_the_way": 1, "H_moves_Å": [1.36], "film's_change": {"furthest_move": "O by 0.79 Å", "move_over_0.5_Å": "1 O and 1 Ga", "bonds_broken": "1 Ga–O", "bonds_made": "1 In–O"}, "saddle": {"its_unstable_mode_moves_most": "H", "hydrogen": [{"nearest_O_Å": 1.097, "next_O_Å": 1.33, "between_those_O_Å": 2.32, "nearest_O's_metals": "Ga at 1.92 Å (4 O), Ga at 2.07 Å (5 O), In at 2.15 Å (6 O)", "Bader_charge_e": 0.63}], "atoms_within_3.5_Å_of_the_moving_H_xyz": "H 0.00 0.00 0.00; O -0.70 0.63 -0.57; O 0.22 -0.71 1.10; Ga -1.51 0.95 1.15; In 0.18 -2.62 0.10; O -1.91 -1.82 -0.58; Ga -2.20 -0.29 -1.67; O 1.33 -2.08 -1.59; In -0.63 2.63 -1.33; In 2.01 -0.87 2.11; O -0.81 1.37 2.75; O -3.04 -0.09 1.12; O -1.05 -0.52 -3.11; O 1.10 3.14 -0.11; In 2.95 -0.73 -1.47; O -1.86 2.77 0.60; O 2.21 0.89 -2.44", "imaginary_wavenumber_cm⁻¹": 307}, "end": {"hydrogen_is": "a hydroxyl", "hydrogen": [{"nearest_O_Å": 1.003, "next_O_Å": 1.53, "between_those_O_Å": 2.45, "nearest_O's_metals": "In at 2.07 Å (5 O), In at 2.17 Å (6 O)", "Bader_charge_e": 0.63}]}, "end_over_the_start_eV": {"r²SCAN": 0.22, "HSE06": 0.25, "DD-PBE0": 0.25, "HISS": 0.31, "HSE06, relaxed": 0.23}, "barrier_eV": {"r²SCAN": 0.44, "HSE06": 0.48, "DD-PBE0": 0.49, "HISS": 0.58, "HSE06, relaxed": 0.47}, "barrier's_range_across_methods": {"eV": 0.14, "percent_of_their_mean": 29}, "repeats": [{"method": "Exact exchange with RPA correlation in our DFT code, on r²SCAN's orbitals, with a screening cutoff of 200 eV and at the same k-point and structures. The program warns of so coarse a mesh, but in one InGaZnO₄ cell a 2×2×2 one moved a level and two barriers by under 0.01 eV (about 1% of a barrier).", "barrier_eV": 0.53}], "zero-point_change_eV": -0.1, "rates": {"100 °C": {"prefactor_THz": 160.0, "log10_of_the_rate_per_second": {"r²SCAN": 8.3, "HSE06": 7.7, "DD-PBE0": 7.6, "HISS": 6.3, "HSE06, relaxed": 7.8}, "range_in_decades": 2.0, "H's_rate_over_D's": 2.2}, "250 °C": {"prefactor_THz": 77.0, "log10_of_the_rate_per_second": {"r²SCAN": 9.7, "HSE06": 9.2, "DD-PBE0": 9.2, "HISS": 8.3, "HSE06, relaxed": 9.3}, "range_in_decades": 1.4, "H's_rate_over_D's": 1.8}, "400 °C": {"prefactor_THz": 54.0, "log10_of_the_rate_per_second": {"r²SCAN": 10.5, "HSE06": 10.1, "DD-PBE0": 10.1, "HISS": 9.4, "HSE06, relaxed": 10.2}, "range_in_decades": 1.1, "H's_rate_over_D's": 1.6}}}, {"hop": "the proton moves to another O", "saddles_on_the_way": 1, "H_moves_Å": [1.57], "film's_change": {"furthest_move": "O by 0.85 Å", "move_over_0.5_Å": "3 O", "bonds_broken": "1 Ga–O", "bonds_made": "2 In–O"}, "saddle": {"its_unstable_mode_moves_most": "H", "hydrogen": [{"nearest_O_Å": 1.212, "next_O_Å": 1.3, "between_those_O_Å": 2.5, "nearest_O's_metals": "Ga at 1.89 Å (4 O), In at 2.13 Å (6 O), Ga at 2.24 Å (5 O)", "Bader_charge_e": 0.62}], "atoms_within_3.5_Å_of_the_moving_H_xyz": "H 0.00 0.00 0.00; O -1.09 0.08 0.53; O 1.07 0.11 -0.73; In -1.33 2.10 -0.11; Ga 0.46 0.24 -2.67; In 2.29 -1.48 -0.24; O 0.06 2.11 -1.75; O 0.53 2.49 1.08; O -1.70 -1.20 -1.90; Ga -1.66 -0.19 2.31; O 0.69 -2.86 -0.33; Ga -2.83 -0.95 -0.44; O -0.52 -1.58 2.62; In 2.03 2.26 -0.79; O 0.94 -1.59 -2.94", "imaginary_wavenumber_cm⁻¹": 1132}, "end": {"hydrogen_is": "a hydroxyl", "hydrogen": [{"nearest_O_Å": 0.98, "next_O_Å": 2.08, "between_those_O_Å": 3.04, "nearest_O's_metals": "In at 2.09 Å (5 O), Ga at 2.15 Å (5 O), In at 2.34 Å (7 O)", "Bader_charge_e": 0.6}]}, "end_over_the_start_eV": {"r²SCAN": 0.22, "HSE06": 0.36, "DD-PBE0": 0.37, "HISS": 0.51, "HSE06, relaxed": 0.37}, "barrier_eV": {"r²SCAN": 0.66, "HSE06": 0.83, "DD-PBE0": 0.85, "HISS": 1.07, "HSE06, relaxed": 0.84}, "barrier's_range_across_methods": {"eV": 0.41, "percent_of_their_mean": 48}, "zero-point_change_eV": -0.18, "rates": {"100 °C": {"prefactor_THz": 6100.0, "log10_of_the_rate_per_second": {"r²SCAN": 6.8, "HSE06": 4.6, "DD-PBE0": 4.3, "HISS": 1.3, "HSE06, relaxed": 4.4}, "range_in_decades": 5.5, "H's_rate_over_D's": 5.4}, "250 °C": {"prefactor_THz": 1200.0, "log10_of_the_rate_per_second": {"r²SCAN": 8.7, "HSE06": 7.1, "DD-PBE0": 6.9, "HISS": 4.7, "HSE06, relaxed": 7.0}, "range_in_decades": 4.0, "H's_rate_over_D's": 3.0}, "400 °C": {"prefactor_THz": 560.0, "log10_of_the_rate_per_second": {"r²SCAN": 9.8, "HSE06": 8.5, "DD-PBE0": 8.4, "HISS": 6.7, "HSE06, relaxed": 8.5}, "range_in_decades": 3.1, "H's_rate_over_D's": 2.3}}}, {"hop": "the proton moves to another O", "saddles_on_the_way": 1, "H_moves_Å": [2.39], "film's_change": {"furthest_move": "O by 0.86 Å", "move_over_0.5_Å": "3 O", "bonds_broken": "1 In–O and 1 Ga–O", "bonds_made": "2 In–O"}, "saddle": {"its_unstable_mode_moves_most": "H", "hydrogen": [{"nearest_O_Å": 1.178, "next_O_Å": 1.26, "between_those_O_Å": 2.42, "nearest_O's_metals": "Ga at 1.85 Å (4 O), In at 2.37 Å (6 O), In at 2.61 Å (6 O), In at 2.61 Å (6 O)", "Bader_charge_e": 0.61}], "atoms_within_3.5_Å_of_the_moving_H_xyz": "H 0.00 0.00 0.00; O 0.62 1.00 0.08; O -0.88 -0.86 -0.27; In -1.48 0.75 -1.45; Ga 1.60 0.82 1.64; Ga -1.69 -1.39 1.28; O -2.49 1.53 0.35; O 0.09 0.96 -2.79; O 1.65 -1.01 -2.37; In 2.16 1.03 -2.04; O -1.46 -0.45 2.81; O 2.28 -0.78 2.16; O -0.55 -2.81 1.60; In -1.52 1.60 2.68; In 0.92 3.33 0.32; O 0.63 1.57 3.06", "imaginary_wavenumber_cm⁻¹": 710}, "end": {"hydrogen_is": "a hydroxyl", "hydrogen": [{"nearest_O_Å": 0.974, "next_O_Å": 2.26, "between_those_O_Å": 3.14, "nearest_O's_metals": "Ga at 1.87 Å (4 O), In at 2.36 Å (6 O)", "Bader_charge_e": 0.59}]}, "end_over_the_start_eV": {"r²SCAN": 0.51, "HSE06": 0.59, "DD-PBE0": 0.6, "HISS": 0.65, "HSE06, relaxed": 0.59}, "barrier_eV": {"r²SCAN": 1.03, "HSE06": 1.09, "DD-PBE0": 1.09, "HISS": 1.15, "HSE06, relaxed": 1.07}, "barrier's_range_across_methods": {"eV": 0.12, "percent_of_their_mean": 11}, "zero-point_change_eV": -0.12, "rates": {"100 °C": {"prefactor_THz": 1200.0, "log10_of_the_rate_per_second": {"r²SCAN": 1.1, "HSE06": 0.4, "DD-PBE0": 0.3, "HISS": -0.5, "HSE06, relaxed": 0.6}, "range_in_decades": 1.6, "H's_rate_over_D's": 3.6}, "250 °C": {"prefactor_THz": 450.0, "log10_of_the_rate_per_second": {"r²SCAN": 4.7, "HSE06": 4.2, "DD-PBE0": 4.1, "HISS": 3.5, "HSE06, relaxed": 4.3}, "range_in_decades": 1.2, "H's_rate_over_D's": 2.4}, "400 °C": {"prefactor_THz": 280.0, "log10_of_the_rate_per_second": {"r²SCAN": 6.7, "HSE06": 6.3, "DD-PBE0": 6.3, "HISS": 5.8, "HSE06, relaxed": 6.4}, "range_in_decades": 0.9, "H's_rate_over_D's": 2.0}}}]}, {"charge": "−1", "start": {"hydrogen_is": "H on metal", "hydrogen": [{"nearest_O_Å": 2.539, "its_metals": "In at 1.91 Å (4 O), In at 1.93 Å (6 O)", "Bader_charge_e": -0.46}]}, "search": "22 relaxations at neighbouring places, 12 NEBs and 20 saddles", "ionising": "It can give electrons to the conduction band, as it becomes a hydroxyl. In r²SCAN the lowest such way found has its top 0.85 eV over the start. That is only an upper bound, and has no rate, since the band lies well over its true edge at this k-point.", "hops": [{"hop": "H moves among the metals", "saddles_on_the_way": 1, "H_moves_Å": [1.84], "film's_change": {"furthest_move": "O by 1.61 Å", "move_over_0.5_Å": "4 O and 2 In", "bonds_broken": "3 In–O", "bonds_made": "2 In–O"}, "saddle": {"its_unstable_mode_moves_most": "O", "hydrogen": [{"nearest_O_Å": 2.297, "its_metals": "In at 1.71 Å (3 O)", "Bader_charge_e": -0.33}], "moving_O's_metals": "Ga at 1.79 Å (4 O), In at 1.99 Å (4 O)", "atoms_within_3.5_Å_of_the_moving_O_xyz": "O 0.00 0.00 0.00; Ga 0.46 1.30 1.14; In 0.11 -1.98 0.11; H -1.27 -0.26 2.37; O -0.81 2.60 0.85; O -0.16 -2.20 -1.95; O -0.43 1.16 -2.69; O 0.81 0.58 2.83; Ga -0.79 -0.63 -2.86; O 2.14 -2.12 0.68; In -2.73 -0.57 1.52; O 1.93 2.43 0.89; O 2.23 -0.34 -2.37; O -2.93 -1.83 -0.09", "imaginary_wavenumber_cm⁻¹": 81}, "end": {"hydrogen_is": "H on metal", "hydrogen": [{"nearest_O_Å": 2.453, "its_metals": "In at 1.75 Å (4 O), In at 2.29 Å (4 O)", "Bader_charge_e": -0.4}]}, "end_over_the_start_eV": {"r²SCAN": 0.23, "HSE06": 0.18, "DD-PBE0": 0.16, "HISS": 0.0, "HSE06, relaxed": 0.15}, "barrier_eV": {"r²SCAN": 0.38, "HSE06": 0.33, "DD-PBE0": 0.32, "HISS": 0.23, "HSE06, relaxed": 0.31}, "barrier's_range_across_methods": {"eV": 0.15, "percent_of_their_mean": 49}, "repeats": [{"method": "Exact exchange with RPA correlation in our DFT code, on r²SCAN's orbitals, with a screening cutoff of 200 eV and at the same k-point and structures. The program warns of so coarse a mesh, but in one InGaZnO₄ cell a 2×2×2 one moved a level and two barriers by under 0.01 eV (about 1% of a barrier).", "barrier_eV": 0.3}], "zero-point_change_eV": -0.02, "rates": {"100 °C": {"prefactor_THz": 23.0, "log10_of_the_rate_per_second": {"r²SCAN": 8.2, "HSE06": 8.9, "DD-PBE0": 9.0, "HISS": 10.3, "HSE06, relaxed": 9.2}, "range_in_decades": 2.1, "H's_rate_over_D's": 1.1}, "250 °C": {"prefactor_THz": 24.0, "log10_of_the_rate_per_second": {"r²SCAN": 9.7, "HSE06": 10.2, "DD-PBE0": 10.3, "HISS": 11.2, "HSE06, relaxed": 10.4}, "range_in_decades": 1.5, "H's_rate_over_D's": 1.0}, "400 °C": {"prefactor_THz": 25.0, "log10_of_the_rate_per_second": {"r²SCAN": 10.5, "HSE06": 10.9, "DD-PBE0": 11.0, "HISS": 11.7, "HSE06, relaxed": 11.1}, "range_in_decades": 1.1, "H's_rate_over_D's": 1.0}}}, {"hop": "from H on metal to a hydroxyl", "saddles_on_the_way": 1, "H_moves_Å": [2.88], "film's_change": {"furthest_move": "In by 0.66 Å", "move_over_0.5_Å": "1 In and 2 O", "bonds_broken": "2 In–O", "bonds_made": "1 In–O"}, "saddle": {"its_unstable_mode_moves_most": "H", "hydrogen": [{"nearest_O_Å": 1.394, "next_O_Å": 2.48, "between_those_O_Å": 2.83, "nearest_O's_metals": "Ga at 1.84 Å (4 O), In at 2.10 Å (6 O), In at 2.56 Å (5 O)", "its_metals": "In at 1.89 Å (5 O), In at 2.09 Å (4 O)", "Bader_charge_e": -0.07}], "atoms_within_3.5_Å_of_the_moving_H_xyz": "H 0.00 0.00 0.00; O 1.07 0.81 -0.36; In -0.36 0.62 1.75; In -0.82 -1.92 -0.11; Ga 2.28 -0.54 -0.06; O 1.31 -1.99 -0.71; O -2.57 -0.83 -0.38; O -1.78 2.02 -0.58; Ga -2.43 0.56 -1.53; O -1.47 -0.23 -2.86; O -0.69 2.71 1.79; O 0.13 -0.99 3.19; O 1.45 1.17 2.81; O 2.77 -1.18 1.60; In 2.29 2.24 -1.31", "imaginary_wavenumber_cm⁻¹": 1247}, "end": {"hydrogen_is": "a hydroxyl", "hydrogen": [{"nearest_O_Å": 1.022, "next_O_Å": 1.53, "between_those_O_Å": 2.51, "nearest_O's_metals": "Ga at 1.87 Å (4 O), In at 2.11 Å (6 O), In at 2.58 Å (5 O)", "Bader_charge_e": 0.63}], "trapped_electrons": {"of_the_highest_filled_level": "In with 5 O has 22% (and gains 0.72 e), In with 4 O has 12% (and gains 0.36 e)", "closest_of_those_metals": "In–In at 2.96 Å, against 3.25 in the perfect film"}}, "end_over_the_start_eV": {"r²SCAN": 0.28, "HSE06": 0.24, "DD-PBE0": 0.27, "HISS": 0.47, "HSE06, relaxed": 0.2}, "barrier_eV": {"r²SCAN": 1.65, "HSE06": 1.67, "DD-PBE0": 1.7, "HISS": 1.9, "HSE06, relaxed": 1.67}, "barrier's_range_across_methods": {"eV": 0.25, "percent_of_their_mean": 15}, "zero-point_change_eV": -0.1, "rates": {"100 °C": {"prefactor_THz": 16000.0, "log10_of_the_rate_per_second": {"HSE06": -6.4, "DD-PBE0": -6.8, "HISS": -9.4, "HSE06, relaxed": -6.3}, "range_in_decades": 3.2, "H's_rate_over_D's": 3.8}, "250 °C": {"prefactor_THz": 5600.0, "log10_of_the_rate_per_second": {"HSE06": -0.4, "DD-PBE0": -0.6, "HISS": -2.6, "HSE06, relaxed": -0.3}, "range_in_decades": 2.3, "H's_rate_over_D's": 2.2}, "400 °C": {"prefactor_THz": 3800.0, "log10_of_the_rate_per_second": {"HSE06": 3.0, "DD-PBE0": 2.8, "HISS": 1.4, "HSE06, relaxed": 3.1}, "range_in_decades": 1.7, "H's_rate_over_D's": 1.8}}, "notes": ["At the saddle, in r²SCAN, the highest filled level lies over the conduction edge or within 0.3 eV of it, so in a larger cell the band may take its electrons.", "At the end, in r²SCAN, the highest filled level lies over the conduction edge or within 0.3 eV of it, so in a larger cell the band may take its electrons.", "Its prefactor is unusually large, as the modes are much softer at the saddle. The harmonic rate may be too high."]}]}], "note_on_the_runs": "A run of rough relaxations has up to four, with the time of all and the steps of the longest.", "run_times": ["rough r²SCAN relaxations of a search, in our DFT code, 10 runs (181 atoms): 146 to 690 s each on 8 vCPUs (AMD EPYC, Intel Xeon).", "rough r²SCAN bands, with their saddles and descents, in our DFT code, 54 runs (181 atoms): 120 to 2,963 s each on 8 vCPUs (AMD EPYC).", "r²SCAN saddle search and single point, in our DFT code, 6 runs (181 atoms): 216 to 362 s each on 8 vCPUs (AMD EPYC).", "single points in HSE06, DD-PBE0, HISS, with the search for lower states, in our DFT code, 10 runs (181 atoms): 38 to 99 s each on one H200.", "HSE06 saddle search and single point, in our DFT code, 5 runs (181 atoms): 31 to 35 s each on one H200.", "r²SCAN relaxation and single point, in our DFT code, 5 runs (181 atoms): 155 to 246 s each on 8 vCPUs (AMD EPYC).", "HSE06 relaxation and single point, in our DFT code, 5 runs (181 atoms): 21 to 28 s each on one H200.", "the whole cell's rough r²SCAN force constants, by finite differences, in our DFT code, 7 runs (181 atoms): 188 to 212 s each on one H200.", "single point with r²SCAN, then the RPA, in our DFT code, 4 runs (181 atoms): 100 to 107 s each on one H200."]}